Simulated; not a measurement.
{"formula": "BaRuSi", "space_group": "P4/nmm", "property": "Mössbauer parameters", "of": {"nucleus": "99Ru"}, "method": {"name": "r²SCAN", "program": "dft", "known_error": "In our tests its isomer shifts missed 11 measured ones by 0.06 mm/s on average, of a range of 1.9."}, "notes": ["The parameters are for atoms at rest. Velocities are for the γ ray of 89.4 keV. The coupling is eQVzz, for the excited level's tabulated quadrupole moment Q of +231 mb (Stone, IAEA, INDC(NDS)-0833, 2021).", "The isomer shift is against Ru metal, from the density at the nucleus by a straight line that is fitted to the measured shifts of 11 sites. Four of those are complex ions, which we calculated in salts of our own choice. We haven't compared this nucleus's calculated couplings with measured ones."], "caution": "The crystal's structure or ground state is in some doubt; see the notes after the results.", "values": {"sites": {"Ru": {"isomer_shift_mm_per_s": -0.34, "quadrupole_coupling_mm_per_s": 0.76, "Vzz_1e21_V_per_m2": 9.84, "asymmetry": 0, "Vzz_axis": "along c"}}}, "structure": {"origin_choice": 2, "cell": {"a": 4.293, "c": 9.711}, "sites": [["Ba", "2c", 0.25, 0.25, 0.273], ["Ru", "2a", 0.75, 0.25, 0], ["Si", "2c", 0.25, 0.25, 0.8968]], "relaxed_in": "r²SCAN", "starting_structure": "a calculated one, made by putting other elements into a structure from the Materials Project or the Crystallography Open Database and relaxing it with the learned potential PET-OMat"}, "ground_state": {"method": "r²SCAN", "program": "dft", "energy_above_hull_meV_per_atom": 0, "magnetic_order": "none"}, "notes_on_the_results": {"notes": ["By Löwdin's projections, Ru's d orbitals hold 7.57 electrons, and dxy + dx²−y² − (dxz + dyz)/2 − dz² is −0.25, with z along the axis of Vzz. These counts move charge from anions to cations, so they compare only between sites with like neighbours, and to about 0.03 electron. A positive imbalance makes Vzz more positive, but uneven p orbitals, which aren't counted, often outweigh it.", "The remaining notes are on the crystal's structure and ground state.", "The crystal's relaxation moved far from the starting structure."]}, "run_times": {"this_property": ["r²SCAN single point with electric field gradients (6 atoms, 2,250 k-points): 9 s on 16 vCPUs (AMD EPYC).", "r²SCAN single point with electric field gradients (6 atoms, 1,024 k-points): 13 s on 4 vCPUs (AMD EPYC).", "r²SCAN single point (6 atoms, 486 k-points): 9 s on 4 vCPUs (AMD EPYC).", "Together these used 3.9 vCPU-minutes."]}}